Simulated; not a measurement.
{"formula": "GeSi3", "space_group": "P-4m2", "property": "a dopant's or impurity's charge states, levels and formation energy", "of": {"defect": "Cr on Ge's site"}, "series": ["Guests on Ge's site in GeSi3 (P-4m2)", "Cr on Ge's site in different crystals"], "results": {"r²SCAN": {"method": {"name": "r²SCAN supercell at one k-point, searched from several starting structures in PBEsol, corrected for its size, and set against HSE06's band edges, with the energies of the states that are stable or nearly so from a larger supercell of 96 atoms at four k-points", "program": "VASP 6.6.1 for the supercells and the alignment of the band edges, and our DFT code for the host's permittivities, gap in HSE06 and competing phases, with our own scripts for the search, the relaxations and the size correction", "known_error": "As it's run here, against 45 measured levels of 3d metals on a site (19 in Si or Ge), this method was 0.21 eV off on average, or 17% of the gap (101% at worst), and mostly too high, where guessing mid-gap is 24% off. Any that it didn't find in the gap (8) count as at its edge. That missed our pass mark, since it often mistook the change from one guest to another. As it's run here, 30 levels of 3d metals were 0.19 eV from measured ones on average, or 22% of their mean depth, and mostly too high. Any that it didn't find in the gap (1) count as at its edge. For impurities of all sorts it missed our pass mark in Ge, since it lacked over a fifth of the levels and it often mistook the change from one guest to another: 29 levels were 24% of the gap off on average, and mostly too high. The tests of the method as it's run here weren't blind: the calculation, and our rules for which values count, were refined after results on those cases had been seen, though nothing was fitted to them. With earlier builds and no larger supercell, a blind test passed our mark on 28 levels of Ti to Cu, nearly all in tetrahedral semiconductors, whose depths were 0.18 eV from measured ones on average (21% of the mean depth), though both in gaps of over 3.5 eV were 0.8 eV too high. Formation energies were checked only for 8 interstitial 3d metals in Si, and were 0.43 eV (16%) from measured ones on average, and mostly too low.", "formation_energies": "They are VASP's, all lowered by 0.02 eV, which is our DFT code's difference from it on single points at a charge of 0, each with its own elements. That is because VASP's PAW files here are lighter."}, "values": {"host_band_gap_in_HSE06_eV": 0.92, "stable_charges": [0, -1], "further_charges_may_be_stable": true, "transition_levels": [{"charges": "0/-1", "above_valence_band_eV": 0.85, "below_conduction_band_eV": 0.08}], "formation_energy_with_fermi_level_at_valence_band_top_eV": {"0": 3.07, "-1": 3.92, "-2": 5.37}, "formation_energy_with_fermi_level_in_mid_gap_eV": 3.07, "growth_for_these_energies": {"favours_the_defect": "most", "chemical_potentials_from_elements_at_0_K_eV": {"Cr": -0.79, "Ge": 0.0}, "in_equilibrium_with": ["the phases into which the crystal would decompose, in its place", "elemental Ge", "elemental Si", "solid CrSi₂ from the Materials Project"]}, "unpaired_electrons": {"0": 2, "-1": 3}}, "bader_charges": {"method": "Bader's partition of r²SCAN's density in our DFT code, on VASP's structures and spins, in units of e. They are usually much smaller than formal charges.", "doubt": "For this defect, or for many in silicon, our DFT code warned of the partition, or left some electrons in basins without a nucleus. So all these charges may be far off.", "by_the_cell's_charge": {"0": {"guest": 0.63, "atom_that_it_replaces": -0.38, "nearest_neighbours": [{"element": "Si", "count": 4, "mean_charge": -0.05, "in_the_perfect_crystal": 0.17}]}, "−1": {"guest": 0.64, "atom_that_it_replaces": -0.38, "nearest_neighbours": [{"element": "Si", "count": 4, "mean_charge": -0.02, "in_the_perfect_crystal": 0.17}]}}}, "second_code": {"method": "Our DFT code repeated the stable states in r²SCAN as single points on VASP's structures and spins, with its own PAW files and its own energies of the elements. It then searched each for a lower electronic state, with the spin free and the atoms held. The structures, the band edges, any change in a larger supercell and any hydrogen-like estimate are taken from the first calculation, so those aren't checked.", "levels_above_valence_band": {"(0/−1)": {"VASP_eV": 0.85, "dft_eV": 0.86, "difference_as_percent_of_the_gap": 1.2}}, "formation_energy_from_the_elements_in_mid_gap": {"VASP_eV": 2.3, "dft_eV": 2.28, "difference_as_percent": -1.0}, "search_by_charge": {"0": "It found no state more than 0.05 eV lower.", "−1": "It found no state more than 0.05 eV lower."}}}, "HSE06": {"method": {"name": "HSE06 supercell at one k-point, with the atoms relaxed from where r²SCAN left them after a search in PBEsol, and corrected for its size, with r²SCAN's changes of energy in a larger supercell of 96 atoms at four k-points", "program": "Our DFT code, after the semilocal runs in VASP 6.6.1, with our own scripts for the search, the relaxations and the size correction", "known_error": "As it's run here, against 45 measured levels of 3d metals on a site (19 in Si or Ge), this method was 0.18 eV off on average, or 16% of the gap (101% at worst), where guessing mid-gap is 24% off. Any that it didn't find in the gap (7) count as at its edge. That missed our pass mark, since it often mistook the change from one guest to another. As it's run here, 30 levels of 3d metals were 0.18 eV from measured ones on average, or 21% of their mean depth. Any that it didn't find in the gap (5) count as at its edge. For impurities of all sorts it missed our pass mark in Ge, since it lacked over a fifth of the levels and it often mistook the change from one guest to another: 30 levels were 24% of the gap off on average, and mostly too high. The tests of the method as it's run here weren't blind: the calculation, and our rules for which values count, were refined after results on those cases had been seen, though nothing was fitted to them."}, "values": {"host_band_gap_eV": 0.91, "stable_charges": [0, -1], "transition_levels": [{"charges": "0/-1", "above_valence_band_eV": 0.69, "below_conduction_band_eV": 0.22}]}}, "DD-RSH-CAM": {"method": {"name": "DD-RSH-CAM supercell at one k-point, with the atoms relaxed from where r²SCAN left them after a search in PBEsol, and corrected for its size, with r²SCAN's changes of energy in a larger supercell of 96 atoms at four k-points", "program": "Our DFT code, after the semilocal runs in VASP 6.6.1, with our own scripts for the search, the relaxations and the size correction", "known_error": "As it's run here, against 42 measured levels of 3d metals on a site (19 in Si or Ge), this method was 0.23 eV off on average, or 19% of the gap (89% at worst), where guessing mid-gap is 24% off. Any that it didn't find in the gap (7) count as at its edge. That missed our pass mark, since it often mistook the change from one guest to another. It gave no value for 3 more. As it's run here, 27 levels of 3d metals were 0.44 eV from measured ones on average, or 51% of their mean depth. We count that as a miss. Any that it didn't find in the gap (7) count as at its edge. It gave no value for 3 more, which may be the harder ones. For impurities of all sorts it missed our pass mark in Ge, since it lacked over a fifth of the levels and it often mistook the change from one guest to another: 30 levels were 23% of the gap off on average, and mostly too high. The tests of the method as it's run here weren't blind: the calculation, and our rules for which values count, were refined after results on those cases had been seen, though nothing was fitted to them."}, "values": {"host_band_gap_eV": 0.86, "stable_charges": null, "transition_levels": [{"charges": "+1/0", "above_valence_band_eV": null, "below_conduction_band_eV": null}, {"charges": "0/-1", "above_valence_band_eV": 0.6, "below_conduction_band_eV": 0.26}], "capture_of_a_carrier": {"check_of_the_relaxation_energy": {"method": "r²SCAN in VASP, on its own structures, corrected for each cell's size", "in_the_first_supercell_at_one_k_point_eV": 0.1, "in_96_atoms_with_four_k_points_eV": 0.11}, "charge_before": -1, "captures": "hole", "zero_phonon_line_eV": 0.6, "relaxation_energy_eV": 0.15, "mean_phonon_energy_meV": 29, "huang_rhys_factor": 5.0, "classical_barrier_to_nonradiative_capture_eV": 0.36, "emission_peak_if_radiative_eV": 0.46, "emission_width_at_300_K_eV": 0.21}}}}, "formation_energy_from_the_elements_in_mid_gap": {"about": "The guest comes from its element at 0 K, and any atom that it replaces returns to its own, so no compound limits their chemical potentials. The Fermi level is in the middle of HSE06's gap, and each method has its own lowest charge there. The elements have r²SCAN's structures and magnetic orders in each method, but for weak moments and moves worth under 0.05 eV, and any change that r²SCAN found in a larger supercell is added in each. Unless it's noted otherwise, the r²SCAN and rev-vdW-DF2 values are VASP's, shifted by our DFT code's difference from it on single points in r²SCAN. The HSE06 value comes from the same code and supercells as its levels, with no dispersion forces. The rev-vdW-DF2 value comes from single points in VASP on r²SCAN's structures and spins, at each charge within 0.5 eV of the lowest in r²SCAN. HSE06's and rev-vdW-DF2's formation energies haven't been checked against measurements. HSE06's value rests on elemental Cr, and a hybrid is poorly suited to a magnetic metal.", "r²SCAN": {"program": "VASP, shifted towards our DFT code", "charge": 0, "energy_eV": 2.28}, "HSE06": {"program": "our DFT code", "charge": 0, "energy_eV": 2.44, "by_charge_with_fermi_level_at_valence_band_top_eV": {"0": 2.44, "−1": 3.13}}, "rev-vdW-DF2": {"program": "VASP, shifted towards our DFT code", "charge": 0, "energy_eV": 2.33}, "agreement": {"on_the_sign": "they agree", "spread_eV": 0.16, "spread_as_percent_of_the_mean_size": 7}}, "explaining_quantities": {"about": "These are for the first supercell, and the charges that came out stable, except those whose energy is only an estimate. Each functional relaxes from the last one's structure, and stops once it's predicted to gain under 8 meV more (16 in r²SCAN, after its first step), so distances may be a few hundredths of an Å off its own minimum, or still the last one's. One k-point can split bonds that should be equal, by as much as 6% for a soft centre in a narrow gap, and so a splitting of that size doesn't show a real distortion. A guest's move off its site may be false too. Orbitals are Kohn–Sham ones at the supercell's one k-point, which misses the band edges, and count from that functional's own valence-band top with no correction for the cell's charge, so they aren't transition levels. The nearest atoms needn't all be bonded.", "host_band_edges_on_r²SCAN's_structure_with_the_mean_potentials_aligned": {"r²SCAN": {"valence_band_top_eV": 0.0, "conduction_band_bottom_eV": 0.57}, "HSE06": {"valence_band_top_eV": -0.23, "conduction_band_bottom_eV": 0.69}}, "host_static_permittivity_in_r²SCAN_principal_values": [12.4, 12.4, 12.4], "r²SCAN": {"moments_and_shares": "within VASP's atomic spheres", "nearest_atoms_of_the_replaced_atom_Å": {"Si": [2.39, 2.39, 2.4, 2.4]}, "by_charge": {"0": {"nearest_atoms_Å": {"Si": [2.41, 2.41, 2.41, 2.41]}, "guest_off_its_site_Å": 0.06, "largest_move_of_a_host_atom_Å": 0.06, "the_cell's_moment_μB": 2, "moment_on_the_guest_μB": 2.6, "highest_filled_orbital": {"eV": -0.23, "percent_on_the_guest": 15}, "lowest_empty_orbital": {"eV": 0.56, "percent_on_the_guest": 46}}, "-1": {"nearest_atoms_Å": {"Si": [2.41, 2.41, 2.41, 2.41]}, "guest_off_its_site_Å": 0.06, "largest_move_of_a_host_atom_Å": 0.13, "the_cell's_moment_μB": 3, "moment_on_the_guest_μB": 2.82, "highest_filled_orbital": {"eV": 0.36, "percent_on_the_guest": 48}, "lowest_empty_orbital": {"eV": 0.95, "percent_on_the_guest": 48}}}}, "HSE06": {"moments_and_shares": "Hirshfeld's and Voronoi's, in our DFT code", "nearest_atoms_of_the_replaced_atom_Å": {"Si": [2.39, 2.39, 2.4, 2.4]}, "by_charge": {"0": {"nearest_atoms_Å": {"Si": [2.43, 2.44, 2.44, 2.44]}, "guest_off_its_site_Å": 0.05, "largest_move_of_a_host_atom_Å": 0.08, "the_cell's_moment_μB": 2, "moment_on_the_guest_μB": 3.15, "highest_filled_orbital": {"eV": -0.21, "percent_on_the_guest": 8}, "lowest_empty_orbital": {"eV": 0.88, "percent_on_the_guest": 28}}, "-1": {"nearest_atoms_Å": {"Si": [2.42, 2.42, 2.43, 2.43]}, "guest_off_its_site_Å": 0.07, "largest_move_of_a_host_atom_Å": 0.15, "the_cell's_moment_μB": 3, "moment_on_the_guest_μB": 3.35, "highest_filled_orbital": {"eV": 0.17, "percent_on_the_guest": 23}, "lowest_empty_orbital": {"eV": 1.33, "percent_on_the_guest": 31}}}}, "DD-RSH-CAM": {"moments_and_shares": "Hirshfeld's and Voronoi's, in our DFT code", "nearest_atoms_of_the_replaced_atom_Å": {"Si": [2.39, 2.39, 2.4, 2.4]}, "by_charge": {"+1": {"is_settled": false, "nearest_atoms_Å": {"Si": [2.48, 2.48, 2.52, 2.54]}, "guest_off_its_site_Å": 0.1, "largest_move_of_a_host_atom_Å": 0.2, "the_cell's_moment_μB": 3, "moment_on_the_guest_μB": 3.71, "highest_filled_orbital": {"eV": -0.38, "percent_on_the_guest": 9}, "lowest_empty_orbital": {"eV": 0.37, "percent_on_the_guest": 8}}, "0": {"is_settled": false, "nearest_atoms_Å": {"Si": [2.46, 2.46, 2.46, 2.46]}, "guest_off_its_site_Å": 0.07, "largest_move_of_a_host_atom_Å": 0.11, "the_cell's_moment_μB": 2, "moment_on_the_guest_μB": 3.51, "highest_filled_orbital": {"eV": -0.11, "percent_on_the_guest": 7}, "lowest_empty_orbital": {"eV": 0.82, "percent_on_the_guest": 24}}, "-1": {"is_settled": false, "nearest_atoms_Å": {"Si": [2.44, 2.45, 2.45, 2.45]}, "guest_off_its_site_Å": 0.08, "largest_move_of_a_host_atom_Å": 0.17, "the_cell's_moment_μB": 3, "moment_on_the_guest_μB": 3.63, "highest_filled_orbital": {"eV": 0.08, "percent_on_the_guest": 18}, "lowest_empty_orbital": {"eV": 1.34, "percent_on_the_guest": 29}}}}}, "structure": {"host": {"relaxed_in": "r²SCAN", "relaxed_by": "our DFT code", "cell": {"a": 3.886, "c": 5.493}, "sites": [["Ge", "1a", 0, 0, 0], ["Si", "1c", 0.5, 0.5, 0.5], ["Si", "2g", 0, 0.5, 0.2549]], "starting_structure": "an ordered model of a disordered alloy, made by putting other elements into a structure from the Materials Project or the Crystallography Open Database and relaxing it with the learned potential PET-OMat"}, "defect_in_r²SCAN": {"supercell_vectors_Å": [[-3.886, -7.771, -5.493], [3.886, -7.771, 5.493], [-7.771, 3.886, 5.493]], "the_16_nearest_atoms_from_the_guest_by_charge_Å": {"0": [["Si", -0.02, 1.97, 1.39], ["Si", 1.91, -0.01, -1.48], ["Si", -0.02, -1.98, 1.38], ["Si", -1.92, -0.01, -1.46], ["Ge", 3.85, -0.01, -0.04], ["Si", 1.94, 1.95, 2.7], ["Si", 1.93, -1.96, 2.7], ["Ge", 0.0, 3.87, -0.07], ["Si", -1.97, 1.94, 2.71], ["Ge", -3.88, -0.01, -0.06], ["Si", -1.97, -1.96, 2.71], ["Ge", -0.01, -3.89, -0.07], ["Si", 1.94, 1.94, -2.82], ["Si", -1.95, 1.94, -2.81], ["Si", 1.93, -1.96, -2.82], ["Si", -1.95, -1.96, -2.81]], "-1": [["Si", 1.83, -0.03, -1.56], ["Si", -0.05, 1.89, 1.48], ["Si", -0.06, -1.91, 1.46], ["Si", -1.89, -0.04, -1.5], ["Ge", 3.74, -0.01, -0.04], ["Ge", -0.03, 3.78, -0.02], ["Ge", -0.05, -3.83, -0.01], ["Ge", -3.85, -0.04, -0.08], ["Si", 1.89, -1.98, 2.76], ["Si", 1.9, 1.97, 2.77], ["Si", -2.01, 1.95, 2.76], ["Si", 1.91, 1.93, -2.85], ["Si", -2.0, -1.98, 2.76], ["Si", -1.99, 1.92, -2.81], ["Si", 1.91, -1.98, -2.85], ["Si", -1.99, -1.98, -2.81]]}}}, "notes": {"on all the methods": ["Charges from +2 to −4 were calculated, in a supercell of 48 atoms whose images lie 10.3 Å apart. There, at one mean-value k-point, away from Γ, VASP relaxed 51 defect structures with PBEsol, and then, with r²SCAN, the best at each charge that the defect held. A relaxation stops, often at its first step in the second functional, once it is predicted to gain under 4 meV more in the first or 8 meV in the second (16 after its first step), and that gain is counted. One that runs out of steps may have up to 50 meV left. The size correction (after Kumagai and Oba) uses a static permittivity of 12.4. Of the structures in PBEsol, 8 began from random distortions, at charges of 0 and −1. Where PBEsol left other forms near the best there, the lowest few were relaxed in r²SCAN too. Next, four in PBEsol began from the best structure of a nearby charge. Of the forms from PBEsol, the best with the guest on its site was also relaxed in r²SCAN, however high it lay, at +2. That stage lowered the first supercell's own state by 0.22 eV at +2.", "Only the nearest neighbours are listed, so longer bonds may be left out.", "Every value leaves out spin–orbit coupling, which in r²SCAN narrows the host's gap by 0.04 eV (7%).", "The host was relaxed with its symmetry kept. On a coarser k-mesh that both codes took, VASP's gap with the supercell's PAW files differs from our DFT code's in HSE06 by +0.010 eV (+1.1%), and in DD-RSH-CAM by +0.031 eV (+3.5%).", "DD-RSH-CAM's share of exact exchange comes from the electronic permittivity in r²SCAN, and wasn't made self-consistent. Fitted to the screening in the random-phase approximation on r²SCAN's bands, its inverse range is 1.23 Å⁻¹.", "The search can still miss a lower structure. In 91 settled defects of a random sample, twelve further random starting structures at each charge that they held lowered the least energy at some Fermi level by over 0.1 eV in 11, in r²SCAN's first supercell. The median of those falls was 0.4 eV (17% of the gap), and the largest 1.9 eV. Counting unstable charges too, 27 of 424 states fell by over 0.1 eV. This record's values include no such further random structures.", "At a charge of +2, the search's last stage replaced its earlier state, for a gain of under 0.5 eV. That earlier state could still be the lower in a larger supercell or a hybrid.", "To scale any error here, 0.1 eV is 11% of this crystal's gap in HSE06. The tests and other runs of ours that the methods' notes cite mostly used earlier builds of the programs."], "on r²SCAN": ["At a charge of +1, HSE06's search found another spin lower, by up to 0.44 eV. That may not have been run or counted in r²SCAN, so its energy there may be too high, and a level wrong or missing.", "Aligned by the mean electrostatic potential, HSE06's valence-band top lies 0.23 eV below r²SCAN's, and its conduction-band bottom 0.12 eV above r²SCAN's, whose gap is 0.57 eV with the supercell's settings. Unless it is said below, a deep level stays put while those edges move, so its depth changes by that edge's shift.", "With r²SCAN, VASP also relaxed the states that are stable or nearly so in a larger supercell, of 96 atoms whose images lie 13.5 Å apart, and corrected them likewise. That changed their energies by +0.14 eV at 0 and +0.18 eV at −1. In that cell they and the perfect crystal were last relaxed with four k-points in place of one, which by itself changed their energies by up to 0.08 eV. The results include those changes, while the structures are the first cell's. Any other charge takes the change of the nearest one that was repeated. Counting from the valence-band top, the first cell alone gave (0/−1) at 0.80 eV. A still larger cell might move the formation energy by up to as much again, either way.", "At a charge of 0, with two unpaired electrons and 83% of the atoms' spin on one Cr, it has 4 Si at 2.41 Å, where Ge had 4 Si at 2.39 Å. At a charge of −1, with three unpaired electrons and 87% of the atoms' spin on one Cr, it has 4 Si at 2.41 Å, where Ge had 4 Si at 2.39 Å.", "These energies put the crystal 8 meV per atom above its competing phases of other formulas, which is within the functional's error, so it is taken as level with them, which narrows the chemical potentials' range or fixes them.", "Where Cr has a partly filled d or f shell, its levels are less sure, since r²SCAN misplaces such a shell. At a charge of +1 a state with three unpaired electrons lay lowest in PBEsol, but had some of its charge in a band. So the one that was kept, with five unpaired electrons, may be an excited state, and that charge more stable than it seems.", "No formation energy is given at a charge of +2, +1 or −4, where the spin that lay lowest in PBEsol had some of its charge in a band, so that the one that was kept may be an excited state.", "At a charge of −2, where it isn't stable, the last carriers may be the band's own, which only so small a cell holds near the defect. The level (0/−1) lies inside r²SCAN's own conduction band, and would leave the gap if it moved with that edge to HSE06's. The level (0/−1) lies so near the conduction-band bottom that the charge −1 may not be stable.", "The chemical potentials rest on energies at 0 K in r²SCAN, by our DFT code, of the elements, the host and any competing phases, each relaxed within its symmetry and searched for lower magnetic states in small cells. Those phases were picked from lists of known and predicted crystals by earlier calculations and learned potentials' estimates, so one may have been missed. Unmeasured cells that seem to be only the host with a little of the guest weren't counted."], "on HSE06": ["Our DFT code then relaxed the perfect cell and nine of the defect's structures in HSE06, on the same lattice. The perfect cell's atoms hardly moved. The valence-band top and the gap of 0.91 eV are HSE06's by our DFT code for the crystal's own cell, whose atoms were relaxed likewise, but on a k-mesh and with its symmetry kept. That narrowed the gap by 0.01 eV.", "At each structure's end our DFT code searched for a lower electronic state, with the net spin free. The atoms were held in that search, so it can miss a state that is lower only once they have moved. At a charge of +1 the state that counts is that search's, with three unpaired electrons, and lies 0.44 eV below the state with five unpaired electrons from which the search began, which is part of its gain on relaxing. At a charge of −4 it found a state 0.86 eV lower, with a net moment of 2.0 μB, which isn't counted, since a carrier is in a band or a wide orbital there, which gains too much by exchange with itself in so small a cell.", "With r²SCAN, VASP also relaxed the states that are stable or nearly so in a larger supercell, of 96 atoms whose images lie 13.5 Å apart, and corrected them likewise. That changed their energies by +0.14 eV at 0 and +0.18 eV at −1. In that cell they and the perfect crystal were last relaxed with four k-points in place of one, which by itself changed their energies by up to 0.08 eV. HSE06 wasn't run in that cell, and its energies at those charges are given the same changes. Any other charge takes the change of the nearest one that was repeated.", "As the Fermi level rises through the gap, the defect's charge goes from 0 to −1. (0/−1) lies 0.69 eV above the valence-band top and 0.22 eV below the conduction-band bottom. No positive state was found to be stable in the gap (though the crossing (+1/0) lies only 0.12 eV inside the valence band).", "Counting from the valence-band top, the study from r²SCAN's energies, in HSE06's gap of 0.92 eV on r²SCAN's structure, has (0/−1) at 0.85 eV.", "At a charge of 0, with two unpaired electrons and 73% of the atoms' spin on one Cr, it has 4 Si at 2.44 Å, where Ge had 4 Si at 2.39 Å. At a charge of −1, with three unpaired electrons and 90% of the atoms' spin on one Cr, it has 4 Si at 2.43 Å, where Ge had 4 Si at 2.39 Å.", "In HSE06 some of the charge is in a band at a charge of +2, so that state is left out.", "The defect's own relaxation in HSE06 gained 0.49 eV at +1, 0.02 eV at 0, 0.01 eV at −1, 0.01 eV at −2 and 0.01 eV at −4.", "At a charge of −1 the defect can capture a hole from the valence-band top, which frees 0.69 eV. The atoms then move, by 2.3 amu^½ Å in mass-weighted distance, and give 0.14 eV to phonons, so the emission peaks at 0.55 eV. By the forces that set off that motion, the phonons' mean energy is 28 meV, and so the Huang–Rhys factor is 5.1. That makes the band 0.15 eV wide at half its height in the cold, and 0.21 eV at 300 K. The two states' parabolas cross 0.52 eV up, which is the classical barrier to capture without light. Any error in HSE06's gap passes into these energies. Stiff modes rule the phonons' mean energy, so the Huang–Rhys factor is a lower bound. This isn't the light of a transition within Cr's own d or f shells, which wasn't calculated. This hybrid's light, as it's calculated here, wasn't checked against measurement.", "Where Cr has a partly filled d or f shell, its levels are less sure, since its starting structures and spins come from semilocal functionals, and a hybrid too can misplace such a shell."], "on DD-RSH-CAM": ["Our DFT code then relaxed the perfect cell and nine of the defect's structures in DD-RSH-CAM, on the same lattice. The perfect cell's atoms hardly moved. The valence-band top and the gap of 0.86 eV are DD-RSH-CAM's by our DFT code for the crystal's own cell, whose atoms were relaxed likewise, but on a k-mesh and with its symmetry kept. That narrowed the gap by 0.03 eV. DD-RSH-CAM's share of exact exchange falls from 100% at short range to 8% at long range, which is the inverse of the crystal's electronic permittivity, and is half way between at 0.4 Å.", "A carrier is widely spread in the hybrid. In so small a cell such a hole's exchange with itself and the size correction tend to make its level too deep, and it may really be shallow. The levels beside a charge of +1 aren't settled.", "At each structure's end our DFT code searched for a lower electronic state, with the net spin free. The atoms were held in that search, so it can miss a state that is lower only once they have moved. At a charge of +2 the state that counts is that search's, with four unpaired electrons, and lies 2.92 eV below the state with no net spin from which the search began, which is part of its gain on relaxing. At a charge of +1 the state that counts is that search's, with three unpaired electrons, and lies 0.27 eV below the state with five unpaired electrons from which the search began, which is part of its gain on relaxing.", "With r²SCAN, VASP also relaxed the states that are stable or nearly so in a larger supercell, of 96 atoms whose images lie 13.5 Å apart, and corrected them likewise. That changed their energies by +0.14 eV at 0 and +0.18 eV at −1. In that cell they and the perfect crystal were last relaxed with four k-points in place of one, which by itself changed their energies by up to 0.08 eV. DD-RSH-CAM wasn't run in that cell, and its energies at those charges are given the same changes. Any other charge takes the change of the nearest one that was repeated.", "As the Fermi level rises through the gap, the defect's charge seems to go from +1 to 0, then −1. (+1/0) isn't settled, and came out 0.02 eV above the valence-band top and 0.84 eV below the conduction-band bottom. (0/−1) lies 0.60 eV above the valence-band top and 0.26 eV below the conduction-band bottom.", "Counting from the valence-band top, the study from r²SCAN's energies, in HSE06's gap of 0.9 eV, has (0/−1) at 0.85 eV. That puts (0/−1) 0.08 eV below HSE06's conduction-band bottom.", "At a charge of +1, with three unpaired electrons and 81% of the atoms' spin on one Cr, it has 4 Si at 2.48 to 2.54 Å, where Ge had 4 Si at 2.39 Å. At a charge of 0, with two unpaired electrons and 70% of the atoms' spin on one Cr, it has 4 Si at 2.46 Å, where Ge had 4 Si at 2.39 Å. At a charge of −1, with three unpaired electrons and 85% of the atoms' spin on one Cr, it has 4 Si at 2.45 Å, where Ge had 4 Si at 2.39 Å.", "In DD-RSH-CAM some of the charge is in a band at a charge of −4, so that state is left out.", "The defect's own relaxation in DD-RSH-CAM gained 3.08 eV at +2, 0.35 eV at +1, 0.06 eV at 0, 0.05 eV at −1 and 0.05 eV at −2. At a charge of +1 a carrier has a wide orbital, which in so small a cell gains up to 0.16 eV too much by exchange with itself, so it may be bound that much less.", "At a charge of −1 the defect can capture a hole from the valence-band top, which frees 0.60 eV. The atoms then move, by 2.4 amu^½ Å in mass-weighted distance, and give 0.15 eV to phonons, so the emission peaks at 0.46 eV. By the forces that set off that motion, the phonons' mean energy is 29 meV, and so the Huang–Rhys factor is 5.0. That makes the band 0.15 eV wide at half its height in the cold, and 0.21 eV at 300 K. The two states' parabolas cross 0.36 eV up, which is the classical barrier to capture without light. Any error in DD-RSH-CAM's gap passes into these energies. Stiff modes rule the phonons' mean energy, so the Huang–Rhys factor is a lower bound. This isn't the light of a transition within Cr's own d or f shells, which wasn't calculated. This hybrid's light, as it's calculated here, wasn't checked against measurement.", "Where Cr has a partly filled d or f shell, its levels are less sure, since its starting structures and spins come from semilocal functionals, and a hybrid too can misplace such a shell."]}, "run_times": ["HSE06 single point, with a search for lower states, in our DFT code, 2 runs (48 atoms): 102 to 132 s each on 8 vCPUs (AMD EPYC).", "HSE06 relaxation, with a search for lower states, in our DFT code, 10 runs (48 atoms): 46 to 1,996 s each on 8 vCPUs (AMD EPYC, Intel Xeon).", "HSE06 band edges of the host in our DFT code, 2 runs (4 atoms): 6 s each on 16 vCPUs (AMD EPYC).", "HSE06 relaxation of the host's own cell in our DFT code (4 atoms): 11 s on 8 vCPUs (Intel Xeon).", "DD-RSH-CAM single point, with a search for lower states, in our DFT code, 2 runs (48 atoms): 301 to 376 s each on 8 vCPUs (Intel Xeon).", "DD-RSH-CAM relaxation, with a search for lower states, in our DFT code, 10 runs (48 atoms): 54 to 1,075 s each on 8 vCPUs (AMD EPYC, Intel Xeon).", "DD-RSH-CAM band edges of the host in our DFT code, 2 runs (4 atoms): 6 to 7 s each on 16 vCPUs (AMD EPYC).", "DD-RSH-CAM relaxation of the host's own cell in our DFT code (4 atoms): 11 s on 8 vCPUs (AMD EPYC).", "HSE06 single point of a reference in our DFT code, 2 runs (2 atoms): 22 to 29 s each on 8 vCPUs (AMD EPYC).", "r²SCAN single point, with a search for lower states, in our DFT code, 3 runs (48 atoms): 37 to 89 s each on 8 vCPUs (AMD EPYC, Intel Xeon).", "r²SCAN single point of a reference in our DFT code, 2 runs (2 atoms): 3 to 8 s each on 8 vCPUs (AMD EPYC)."]}